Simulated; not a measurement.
{"series": "Wet etching by peracetic acid, as an oxidant, with 3 further water molecules: Ge–SiH₃, with OH or F on the centre", "what_changes": "the number of F groups on the centre", "about": "These values are gathered from the members' own records, and the series may have further members that aren't given here. A pair of members is compared in the methods that have both. The methods disagree on it if two put it in opposite orders, each by more than any stated margin, and it's otherwise too close to tell if one is within that margin. Signs are counted likewise. A percentage is null where the mean size is within the margin. Agreement between methods doesn't show that they're right.", "quantities": [{"quantity": "the free-energy barrier at 25 °C, in kJ/mol, as the largest rise from the separate reactants, their complex or an intermediate", "methods_and_checks": ["Each cluster is a free molecule, whose name gives the bond that breaks after a dash, or as atoms 1 and 2 of its SMILES, and one step's rate isn't a film's etch rate. The functionals' values are def2-TZVPD single points by PySCF 2.15.1, in SMD water unless another continuum is named, on B3LYP-D4's structures, which a learned potential proposed, and with B3LYP-D4's vibrations. Any CCSD(T) is Psi4 1.11's DLPNO, with MP2's correction to the basis limit and ωB97M-V's solvation. The separate reactants are the cluster alone, and the etchant with its waters, each at 1 mol/L but for water, which is pure. Every method's barrier is along the path whose top is the lowest found by ωB97M-V, though it may start from a minimum beside that path, and every method's highest free energy is on that same path, which needn't be the lowest by the other methods. These calculations missed their check against measurements. ωB97M-V's barriers are 13 kJ/mol (17%) off on average for molecules in water, and order 49 of 53 clearly different pairs rightly, but its differences are about as far off as the measured ones are large. Against films' etch rates it's 27 kJ/mol (30%) off for Si, Ge and their compounds, and 44 (54%) too low for metals' oxides. It orders only 24 of 35 clear pairs of films rightly, and wrongly makes nitride faster than silica in dilute HF, and Ge slower than Si in H₂O₂.", "In our oxidations by peroxides, ωB97M-V is on average 14 kJ/mol (about 12% of the barrier) above CCSD(T) at 100 highest saddles whose O–O is over 1.7 Å, by up to 49, but on average level with it at 292 shorter ones. So a barrier with a long O–O is probably too high, and its choice between two mechanisms with unlike O–O lengths is unreliable.", "The products' complex is the lowest oxidised form that was found, which may lie further steps beyond the last saddle."], "members": [{"member": "Ge(OH)₃–SiH₃", "note": "Oxidation in several steps.", "ωB97M-V": 66.6, "PBE0-D3(BJ)": 60.5, "r²SCAN-D4": 49.4, "LC-ωPBE-D3(BJ)": 77.4, "ωB97M-V in C-PCM": 73.3}, {"member": "Ge(OH)₂F–SiH₃", "note": "Oxidation in several steps.", "ωB97M-V": 66.8, "PBE0-D3(BJ)": 60.1, "r²SCAN-D4": 53.4, "LC-ωPBE-D3(BJ)": 77.0, "ωB97M-V in C-PCM": 67.7}, {"member": "Ge(OH)F₂–SiH₃", "note": "Oxidation in several steps. Its record lists a doubt.", "ωB97M-V": 68.0, "PBE0-D3(BJ)": 38.4, "r²SCAN-D4": 32.5, "LC-ωPBE-D3(BJ)": 74.1, "ωB97M-V in C-PCM": 64.2}, {"member": "GeF₃–SiH₃", "note": "Oxidation in several steps.", "ωB97M-V": 77.9, "PBE0-D3(BJ)": 53.7, "r²SCAN-D4": 30.2, "LC-ωPBE-D3(BJ)": 87.4, "ωB97M-V in C-PCM": 80.1}], "agreement": {"margin": 4.0, "all methods": {"on_each_member's_sign": {"agree": 4, "disagree": 0}, "on_each_pair's_order": {"agree": 0, "disagree": 2, "too_close_to_tell": 4}}, "PBE0-D3(BJ) against ωB97M-V": {"on_each_member's_sign": {"agree": 4, "disagree": 0}, "on_each_pair's_order": {"agree": 1, "disagree": 2, "too_close_to_tell": 3}, "mean_difference": -16.6, "mean_absolute_difference_as_percent_of_the_mean_size": 23.8, "mean_absolute_difference_in_changes_between_members_as_percent_of_their_mean_size": 250.7}, "r²SCAN-D4 against ωB97M-V": {"on_each_member's_sign": {"agree": 4, "disagree": 0}, "on_each_pair's_order": {"agree": 0, "disagree": 2, "too_close_to_tell": 4}, "mean_difference": -28.4, "mean_absolute_difference_as_percent_of_the_mean_size": 40.7, "mean_absolute_difference_in_changes_between_members_as_percent_of_their_mean_size": 345.3}, "LC-ωPBE-D3(BJ) against ωB97M-V": {"on_each_member's_sign": {"agree": 4, "disagree": 0}, "on_each_pair's_order": {"agree": 3, "disagree": 0, "too_close_to_tell": 3}, "mean_difference": 9.15, "mean_absolute_difference_as_percent_of_the_mean_size": 13.1, "mean_absolute_difference_in_changes_between_members_as_percent_of_their_mean_size": 42.2}, "ωB97M-V in C-PCM against ωB97M-V": {"on_each_member's_sign": {"agree": 4, "disagree": 0}, "on_each_pair's_order": {"agree": 3, "disagree": 0, "too_close_to_tell": 3}, "mean_difference": 1.5, "mean_absolute_difference_as_percent_of_the_mean_size": 4.9, "mean_absolute_difference_in_changes_between_members_as_percent_of_their_mean_size": 93.4}}}, {"quantity": "the path's highest free energy above the separate reactants at 25 °C, in kJ/mol", "methods_and_checks": ["Each cluster is a free molecule, whose name gives the bond that breaks after a dash, or as atoms 1 and 2 of its SMILES, and one step's rate isn't a film's etch rate. The functionals' values are def2-TZVPD single points by PySCF 2.15.1, in SMD water unless another continuum is named, on B3LYP-D4's structures, which a learned potential proposed, and with B3LYP-D4's vibrations. Any CCSD(T) is Psi4 1.11's DLPNO, with MP2's correction to the basis limit and ωB97M-V's solvation. The separate reactants are the cluster alone, and the etchant with its waters, each at 1 mol/L but for water, which is pure. Every method's barrier is along the path whose top is the lowest found by ωB97M-V, though it may start from a minimum beside that path, and every method's highest free energy is on that same path, which needn't be the lowest by the other methods. These calculations missed their check against measurements. ωB97M-V's barriers are 13 kJ/mol (17%) off on average for molecules in water, and order 49 of 53 clearly different pairs rightly, but its differences are about as far off as the measured ones are large. Against films' etch rates it's 27 kJ/mol (30%) off for Si, Ge and their compounds, and 44 (54%) too low for metals' oxides. It orders only 24 of 35 clear pairs of films rightly, and wrongly makes nitride faster than silica in dilute HF, and Ge slower than Si in H₂O₂.", "In our oxidations by peroxides, ωB97M-V is on average 14 kJ/mol (about 12% of the barrier) above CCSD(T) at 100 highest saddles whose O–O is over 1.7 Å, by up to 49, but on average level with it at 292 shorter ones. So a barrier with a long O–O is probably too high, and its choice between two mechanisms with unlike O–O lengths is unreliable.", "The products' complex is the lowest oxidised form that was found, which may lie further steps beyond the last saddle."], "members": [{"member": "Ge(OH)₃–SiH₃", "ωB97M-V": 66.6, "PBE0-D3(BJ)": 60.5, "r²SCAN-D4": 49.4, "LC-ωPBE-D3(BJ)": 77.4, "ωB97M-V in C-PCM": 73.3}, {"member": "Ge(OH)₂F–SiH₃", "ωB97M-V": 66.8, "PBE0-D3(BJ)": 60.1, "r²SCAN-D4": 53.4, "LC-ωPBE-D3(BJ)": 77.0, "ωB97M-V in C-PCM": 67.7}, {"member": "Ge(OH)F₂–SiH₃", "ωB97M-V": 32.0, "PBE0-D3(BJ)": 32.0, "r²SCAN-D4": 32.5, "LC-ωPBE-D3(BJ)": 67.8, "ωB97M-V in C-PCM": 35.9}, {"member": "GeF₃–SiH₃", "ωB97M-V": 28.6, "PBE0-D3(BJ)": 34.1, "r²SCAN-D4": 30.2, "LC-ωPBE-D3(BJ)": 57.3, "ωB97M-V in C-PCM": 32.3}], "agreement": {"margin": 4.0, "all methods": {"on_each_member's_sign": {"agree": 4, "disagree": 0}, "on_each_pair's_order": {"agree": 4, "disagree": 0, "too_close_to_tell": 2}}, "PBE0-D3(BJ) against ωB97M-V": {"on_each_member's_sign": {"agree": 4, "disagree": 0}, "on_each_pair's_order": {"agree": 4, "disagree": 0, "too_close_to_tell": 2}, "mean_difference": -1.82, "mean_absolute_difference_as_percent_of_the_mean_size": 9.4, "mean_absolute_difference_in_changes_between_members_as_percent_of_their_mean_size": 28.6}, "r²SCAN-D4 against ωB97M-V": {"on_each_member's_sign": {"agree": 4, "disagree": 0}, "on_each_pair's_order": {"agree": 4, "disagree": 0, "too_close_to_tell": 2}, "mean_difference": -7.12, "mean_absolute_difference_as_percent_of_the_mean_size": 16.9, "mean_absolute_difference_in_changes_between_members_as_percent_of_their_mean_size": 47.1}, "LC-ωPBE-D3(BJ) against ωB97M-V": {"on_each_member's_sign": {"agree": 4, "disagree": 0}, "on_each_pair's_order": {"agree": 4, "disagree": 0, "too_close_to_tell": 2}, "mean_difference": 21.4, "mean_absolute_difference_as_percent_of_the_mean_size": 44.1, "mean_absolute_difference_in_changes_between_members_as_percent_of_their_mean_size": 63.5}, "ωB97M-V in C-PCM against ωB97M-V": {"on_each_member's_sign": {"agree": 4, "disagree": 0}, "on_each_pair's_order": {"agree": 4, "disagree": 0, "too_close_to_tell": 2}, "mean_difference": 3.8, "mean_absolute_difference_as_percent_of_the_mean_size": 7.8, "mean_absolute_difference_in_changes_between_members_as_percent_of_their_mean_size": 11.8}}}, {"quantity": "the free energy of the whole reaction with the neutral reagent, between separate molecules with no explicit water at 25 °C, in kJ/mol", "methods_and_checks": ["Each cluster is a free molecule, whose name gives the bond that breaks after a dash, or as atoms 1 and 2 of its SMILES, and one step's rate isn't a film's etch rate. The functionals' values are def2-TZVPD single points by PySCF 2.15.1, in SMD water unless another continuum is named, on B3LYP-D4's structures, which a learned potential proposed, and with B3LYP-D4's vibrations. Any CCSD(T) is Psi4 1.11's DLPNO, with MP2's correction to the basis limit and ωB97M-V's solvation. The separate reactants are the cluster alone, and the etchant with its waters, each at 1 mol/L but for water, which is pure.", "Against eight measured equilibria, ωB97M-V's net reactions are 28 kJ/mol (109%) too favourable for the four in which HF replaces a borate's OH, and 6 (47%) off on average for the rest."], "members": [{"member": "Ge(OH)₃–SiH₃", "ωB97M-V": -448.2, "PBE0-D3(BJ)": -426.0, "r²SCAN-D4": -430.7, "LC-ωPBE-D3(BJ)": -445.7, "CCSD(T)": -455.0, "ωB97M-V in C-PCM": -449.2}, {"member": "Ge(OH)₂F–SiH₃", "ωB97M-V": -434.4, "PBE0-D3(BJ)": -413.2, "r²SCAN-D4": -417.4, "LC-ωPBE-D3(BJ)": -432.6, "CCSD(T)": -442.3, "ωB97M-V in C-PCM": -434.8}, {"member": "Ge(OH)F₂–SiH₃", "ωB97M-V": -418.8, "PBE0-D3(BJ)": -398.9, "r²SCAN-D4": -403.6, "LC-ωPBE-D3(BJ)": -418.0, "CCSD(T)": -427.8, "ωB97M-V in C-PCM": -418.5}, {"member": "GeF₃–SiH₃", "ωB97M-V": -403.7, "PBE0-D3(BJ)": -385.4, "r²SCAN-D4": -390.5, "LC-ωPBE-D3(BJ)": -404.1, "CCSD(T)": -414.3, "ωB97M-V in C-PCM": -403.0}], "agreement": {"margin": 4.0, "all methods": {"on_each_member's_sign": {"agree": 4, "disagree": 0}, "on_each_pair's_order": {"agree": 6, "disagree": 0}}, "PBE0-D3(BJ) against ωB97M-V": {"on_each_member's_sign": {"agree": 4, "disagree": 0}, "on_each_pair's_order": {"agree": 6, "disagree": 0}, "mean_difference": 20.4, "mean_absolute_difference_as_percent_of_the_mean_size": 4.8, "mean_absolute_difference_in_changes_between_members_as_percent_of_their_mean_size": 8.7}, "r²SCAN-D4 against ωB97M-V": {"on_each_member's_sign": {"agree": 4, "disagree": 0}, "on_each_pair's_order": {"agree": 6, "disagree": 0}, "mean_difference": 15.7, "mean_absolute_difference_as_percent_of_the_mean_size": 3.7, "mean_absolute_difference_in_changes_between_members_as_percent_of_their_mean_size": 9.9}, "LC-ωPBE-D3(BJ) against ωB97M-V": {"on_each_member's_sign": {"agree": 4, "disagree": 0}, "on_each_pair's_order": {"agree": 6, "disagree": 0}, "mean_difference": 1.17, "mean_absolute_difference_as_percent_of_the_mean_size": 0.3, "mean_absolute_difference_in_changes_between_members_as_percent_of_their_mean_size": 6.5}, "CCSD(T) against ωB97M-V": {"on_each_member's_sign": {"agree": 4, "disagree": 0}, "on_each_pair's_order": {"agree": 6, "disagree": 0}, "mean_difference": -8.58, "mean_absolute_difference_as_percent_of_the_mean_size": 2.0, "mean_absolute_difference_in_changes_between_members_as_percent_of_their_mean_size": 8.4}, "ωB97M-V in C-PCM against ωB97M-V": {"on_each_member's_sign": {"agree": 4, "disagree": 0}, "on_each_pair's_order": {"agree": 6, "disagree": 0}, "mean_difference": -0.1, "mean_absolute_difference_as_percent_of_the_mean_size": 0.1, "mean_absolute_difference_in_changes_between_members_as_percent_of_their_mean_size": 3.9}}}]}